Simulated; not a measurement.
{"formula": "Sc2Ni3P4", "space_group": "P-4m2", "property": "orbital make-up of the electronic states", "method": {"name": "r²SCAN, with Löwdin's projections of the states", "program": "our DFT code", "known_error": "In our tests on 61 crystals, our DFT code and VASP agreed within 0.05 eV on a centre and 1 point on a share nine times in ten, but another choice of orbitals often changes a share by 10 to 60% of itself, and typically moves a centre by 0.1 eV, or by 0.3 for an early metal's d and 0.7 for a metal's p."}, "notes": ["Our DFT code projects the states on free atoms' orbitals, made orthogonal by Löwdin's method, and our own script averages over energy, so counts and shares are approximate.", "A shell's centre is the mean energy of the middle 80% of its filled states, over all its element's atoms, and its marks are the means around their 10% and 90% points. Its count includes its share of the bonds, so a formally empty shell has one too.", "Energies are from the Fermi level, and states are counted down to −12 eV, or −17 for Sc 3d and P 3p. A shell may have gaps between its marks, so its centre is a mean and needn't be a level. Weight in a distant band can pull a mark far out, and the centre too.", "Densities of states are of both spins, and are converged to about 5%, except beside narrow peaks and in dips. Those at the Fermi level are averaged over about 0.1 eV, so beside a steep edge they take in its tail.", "The rest of the states lies in shells that aren't named, such as most elements' outer s, or in no orbital, as between the atoms. Most metals' empty p shells aren't projected on, so their neighbours' counts and shares take in part of that weight.", "The d shell of Sc is wide enough to take in part of the neighbours' states, so its weight in the filled states and at the Fermi level can be too high."], "values": {"filled_shells": {"Sc 3d": {"electrons_per_atom": 2.0, "centre_eV": -2.92, "lower_mark_eV": -8.7, "upper_mark_eV": -0.5}, "Ni 3d": {"electrons_per_atom": 8.9, "centre_eV": -2.81, "lower_mark_eV": -5.0, "upper_mark_eV": -1.1}, "P 3p": {"electrons_per_atom": 3.8, "centre_eV": -5.14, "lower_mark_eV": -8.3, "upper_mark_eV": -1.7}}, "states_at_the_fermi_level_per_eV_per_atom": 0.31, "mean_states_per_eV_per_atom_in_ranges_from_the_fermi_level": {"−1.5 to 0 eV": 0.5, "−0.3 to 0 eV": 0.33, "0 to 0.3 eV": 0.27, "0 to 1.5 eV": 0.37}, "shares_at_the_fermi_level_percent": {"Ni 3d": 37, "Sc 3d": 31, "P 3p": 25, "the rest": 8}, "states_at_the_fermi_level_per_eV_per_atom_of_its_element": {"Sc 3d": 0.43, "Ni 3d": 0.34, "P 3p": 0.17}}, "structure": {"cell": {"a": 3.696, "c": 9.156}, "sites": [["Sc", "2g", 0, 0.5, 0.2598], ["Ni", "1a", 0, 0, 0], ["Ni", "1b", 0.5, 0.5, 0], ["Ni", "1c", 0.5, 0.5, 0.5], ["P", "2g", 0, 0.5, 0.6258], ["P", "2g", 0, 0.5, 0.8664]], "relaxed_in": "r²SCAN", "starting_structure": "a calculated one, made by putting other elements into a structure from the Materials Project or the Crystallography Open Database and relaxing it with the learned potential PET-OMat"}, "ground_state": {"method": "r²SCAN", "program": "our DFT code", "energy_above_hull_meV_per_atom": 11, "magnetic_order": "none"}, "notes_on_the_results": {"notes": ["Within 1.5 eV of the Fermi level the density of states, per eV and atom and averaged over about 0.1 eV, is highest (0.70) at −1.00 eV. Within 1.5 eV of the Fermi level it is lowest (0.21) at +0.40 eV."]}, "run_times": {"this_property": ["Our DFT code, r²SCAN single point with density of states (9 atoms, 400 k-points, 2,268-point k-mesh for the density of states): 27 s on 16 vCPUs (AMD EPYC)."]}}